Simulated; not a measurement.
{"formula": "Ba3Bi2O6", "space_group": "I4/mmm", "property": "surface energy and band edges", "of": {"face": "(1 0 3)", "termination": "O, with Ba at 1.00 Å and BiO at 1.90 Å beneath it as cut"}, "method": {"name": "r²SCAN on a slab", "program": "dft"}, "notes": ["The cut isn't flat, but goes round some atoms.", "The cut breaks 21.4 Ba–O (2.91 to 3.25 Å) and 3.6 Bi–O (2.28 Å) bonds per nm², for the two new faces together.", "The slab is bare and stoichiometric. A learned potential (PET-OMat) chose its cut and starting positions, from which r²SCAN relaxed it, with its middle held.", "The values leave out spin–orbit coupling."], "caution": "Some of these results are doubtful; see the notes after them.", "structure": {"cell": {"a": 4.569, "c": 20.377}, "sites": [["Ba", "2a", 0, 0, 0], ["Ba", "4e", 0, 0, 0.1808], ["Bi", "4e", 0, 0, 0.4067], ["O", "4e", 0, 0, 0.3041], ["O", "8g", 0, 0.5, 0.0927]], "relaxed_in": "r²SCAN", "starting_structure": "a calculated one, made by putting other elements into a structure from the Materials Project or the Crystallography Open Database and relaxing it with the learned potential PET-OMat", "slab": {"atoms": 33, "thickness_A": 11.4, "surface_cell": {"a": 4.57, "b": 12.49, "gamma": 100.5}}}, "values": {"surface_energy_J_per_m2": null, "ionisation_energy_eV": null, "electron_affinity_eV": null}, "ground_state": {"method": "r²SCAN", "program": "dft", "energy_above_hull_meV_per_atom": 42, "magnetic_order": "none"}, "notes_on_the_results": {"notes": ["More than 3.5 Å below the face, neighbouring atoms move 0.6 Å against each other as the slab relaxes, so it may no longer be a piece of this crystal. So its figures are unreliable, and none is given as a value.", "The remaining notes are on the crystal's structure and ground state.", "The crystal lies 42 meV per atom above another structure of this formula, one built by analogy with a form of Ba₃Sb₂O₆, in space group P-1.", "At its size, the gap in r²SCAN is typically 20 to 40% too narrow, by our tests, and can be under half the real one."], "on_the_method": {"known_error": "None applies, since it gives no value."}}, "run_times": {"this_property": ["The learned potential PET-OMat, first guess at the structure, which DFT may not use (11 atoms): 14 s on 4 vCPUs (AMD EPYC).", "The learned potential PET-OMat, screening and relaxations of candidate slabs, 5 runs (at most 128 atoms): from 1.7 min (1 face) to 7.7 min (13 faces) on 16 vCPUs, summing to 17 min.", "r²SCAN relaxation in a fixed cell (55 atoms, 10 k-points, cell with vacuum, 5 steps): 2.5 min on 4 vCPUs (Intel Xeon Platinum 8259CL).", "r²SCAN relaxation in a fixed cell, 4 runs (cell with vacuum): from 24 s (55 atoms, 5 k-points, 7 steps) to 1.8 min (88 atoms, 5 k-points, 10 steps) on 16 vCPUs, summing to 4.2 min.", "r²SCAN single point, 5 runs: from 33 s (11 atoms, 189 k-points) to 1.9 min (55 atoms, 14 k-points, cell with vacuum) on 4 vCPUs (Intel Xeon), summing to 4.9 min.", "r²SCAN single point, 8 runs: from 15 s (33 atoms, 21 k-points, cell with vacuum) to 6.1 min (66 atoms, 54 k-points, cell with vacuum) on 16 vCPUs, summing to 14 min.", "r²SCAN single point with band energies, 2 runs (88 atoms, 14 k-points, bands at 13 k-points, cell with vacuum): 3.0 to 4.7 min each on 16 vCPUs (Intel Xeon).", "r²SCAN single point with band energies, 2 runs (11 atoms, bands at 1 k-point): 7 s (72 k-points) and 7 s (147 k-points) on 4 vCPUs (Intel Xeon).", "HSE06 single point with band energies (11 atoms, 72 k-points, bands at 2 k-points): 23 s on 16 vCPUs (AMD EPYC).", "HSE06 single point (55 atoms, 4 k-points, cell with vacuum): 1.7 min on 16 vCPUs (Intel Xeon).", "Together these used 12 vCPU-hours.", "These runs were for 4 cuts of its faces together."]}}